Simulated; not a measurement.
{"material": "amorphous SiO₂/largely crystalline HfO₂ with an oxide layer of 50% Nd and 50% U, at 3.6×10¹⁴ cations/cm²", "family": "thinner and thicker dipole layers between amorphous silica and largely crystalline hafnia", "design": {"dopant": "U", "codopant": "Nd", "share": 50, "cations": 4}, "added_cations_1e14_per_cm2": {"Nd": 1.81, "U": 1.81}, "method": "Learned potentials made this structure. NEP89 quenched the two films, and PET-MAD relaxed them, and then, with every mass set to 25 u, melted the middle of the stack at 5000 K, held it at 3200 K for 4.5 ps, cooled it to 1400 K in 9 ps and then to 100 K, and relaxed it. r²SCAN in our DFT code at 500 eV (PAW, Γ point, dipole correction) then relaxed it for up to 12 steps, towards 0.12 eV/Å. Atoms tagged 0 stayed where the potentials put them, and those tagged 2 moved as one body. The undoped stacks' and crystalline oxides' values were calculated beforehand in our DFT code, with the same PAW files. A threshold shift is the vacuum step of a blank, which is the same stack with a layer of HfO₂, less this stack's. The learned potential is poor for open 4f shells, so it melted La in place of Nd, and only the DFT relaxation tells the two apart. There Nd is trivalent, with its 4f electrons held in the core, so their levels are left out of the gap. The blank's layer has as many cations as this one. What HSE06 adds to the blank is taken from a blank with eight. No cell was tested for whether bonds still join the silica to the hafnia.", "check_against_measurements": "At this dose the method failed its check. With La, Al and Y, mean shifts from the blank were 0.165 V off, where predicting no shift gives 0.166, though the three came out in the measured order. From the stack with no layer, which wasn't the check's zero, they were 0.05 V off. The measured values were interpolated or scaled from other doses, and the other elements and quantities are unchecked at this one. No measured shift was compared for Nd. No measured shift was compared for U.", "limits": "There is no silicon channel, gate metal or fixed charge, and the layer was put at the interface by hand. The potentials have no explicit long-range electrostatics. PET-MAD's energies favour large dipoles more than r²SCAN's do, so it probably exaggerates differences between layers. The slab's free faces can set its gap. The melt's height is fixed by an assumed volume for each oxide, which the added thickness mostly repeats.", "note": "This is one small glass. Its step scatters from glass to glass by 0.6 to 1.2 V, depending on the layer, so only the mean of many is a prediction. A state's shares are as our DFT code divides it among the atoms, and another division would give other shares.", "caution": "Some of these results are doubtful; see the notes after them.", "zero_of_the_shifts": "The blank only adds HfO₂ to HfO₂, which should shift nothing, yet its vacuum step lies 0.21 ± 0.05 V from that of the stack with no layer, for an unknown cause. So the zero of these shifts is unsure by about that much, and those from the blank were mostly more negative than the measured ones.", "threshold_shift_of_all_cells_V": {"mean": -0.228, "standard_error": 0.063, "cells": 125, "mean_from_the_stack_with_no_layer": -0.016}, "r2SCAN": {"vacuum_step_hafnia_less_silica_eV": -1.967, "slab_gap_eV": 1.501, "highest_filled_state_shares": {"Si": 0.04, "O": 0.94, "Hf": 0.0, "U": 0.0, "Nd": 0.01}, "lowest_empty_state_shares": {"Si": 0.0, "O": 0.12, "Hf": 0.01, "U": 0.87, "Nd": 0.0}, "threshold_shift_V": 0.786, "largest_force_left_eV_per_angstrom": 0.106, "dopants": {"Nd": {"effective_coordination_number": 5.83, "oxygen_bond_angstrom": 2.414, "share_of_its_oxygens_on_Si": 0.54, "share_of_its_oxygens_on_Hf": 0.54}, "U": {"effective_coordination_number": 3.79, "oxygen_bond_angstrom": 1.981, "share_of_its_oxygens_on_Si": 0.22, "share_of_its_oxygens_on_Hf": 0.56}}, "Si_O_Si_bridges": 41, "oxygens_on_one_Si": 14, "O_O_bonds": 0}, "structure_from_the_learned_potentials": {"cell_angstrom": [10.5, 10.5, 28.0], "elements": "Si Si O O O Si O Si Si O O Si O O Si O O O O O O Si O O Si Si Si Si O O O Si O O O O Si O Si O O O O O Si O O O Si O O Si O Si O O Si O O O Si O Si O O O O O Si O Si O O O O Hf O Hf O Hf O O Hf O Hf Hf O O Hf O O O Hf O Hf O Hf O O O Hf O Hf O Hf Hf O Hf O O O O O O O O O O O O Hf O O O O Hf Hf O O Hf O O O Hf Hf Hf O Hf O O Hf O O O O O O U Nd O U O O O Nd O O", "tags": "0110110001000111101101101011110110011101111111001001001110100000110001002121111122221222211212122111112211122121112121212212121212222122211122111111111111111", "positions_angstrom": [[5.265, 9.789, 6.101], [7.504, 5.792, 9.119], [0.42, 8.291, 11.349], [4.364, 3.748, 6.506], [8.56, 5.256, 10.221], [1.343, 7.432, 12.345], [2.082, 4.79, 7.157], [4.171, 7.804, 8.115], [0.012, 1.104, 6.828], [1.03, 8.064, 13.826], [4.382, 6.175, 7.834], [0.307, 8.926, 5.837], [2.952, 1.602, 7.311], [1.745, 3.53, 12.844], [9.374, 8.73, 11.182], [6.026, 6.473, 18.454], [3.765, 1.012, 16.77], [5.263, 8.869, 7.479], [10.198, 3.619, 11.237], [9.087, 10.102, 11.896], [6.665, 4.502, 8.627], [6.506, 5.878, 14.344], [1.796, 2.937, 9.03], [0.81, 10.486, 5.94], [4.126, 8.391, 11.272], [8.231, 9.89, 6.074], [4.187, 10.275, 15.747], [6.79, 7.038, 11.621], [4.011, 1.955, 11.913], [1.808, 0.496, 12.526], [0.596, 0.721, 8.326], [9.28, 4.563, 15.154], [6.652, 5.879, 12.723], [3.448, 6.298, 5.465], [4.139, 8.991, 5.175], [0.79, 8.437, 16.446], [3.048, 0.686, 11.517], [8.289, 2.763, 9.368], [2.056, 1.378, 8.644], [5.73, 2.937, 13.433], [9.142, 8.391, 9.627], [6.312, 7.383, 15.002], [6.573, 6.74, 10.042], [10.034, 5.384, 16.364], [9.398, 3.918, 9.861], [4.045, 9.943, 11.615], [1.498, 8.148, 5.046], [10.365, 4.466, 8.633], [0.472, 4.419, 12.441], [6.758, 9.815, 5.415], [2.825, 8.132, 7.256], [6.612, 3.037, 9.297], [8.307, 6.558, 7.926], [2.994, 7.885, 5.649], [4.057, 8.079, 9.685], [2.674, 0.68, 9.933], [5.69, 2.057, 12.084], [8.932, 0.849, 6.465], [5.579, 8.071, 11.939], [9.318, 9.075, 5.147], [3.603, 5.219, 6.726], [0.397, 2.699, 6.718], [4.455, 2.186, 7.113], [5.073, 0.924, 6.276], [6.16, 2.97, 10.828], [0.981, 5.895, 12.009], [5.297, 2.321, 8.512], [10.45, 8.149, 7.255], [1.056, 3.74, 7.826], [5.242, 5.007, 14.837], [9.045, 8.014, 8.084], [8.076, 9.159, 7.507], [2.1, 5.6, 22.895], [5.542, 0.149, 15.012], [9.095, 5.6, 22.891], [0.366, 8.577, 18.426], [2.152, 9.429, 19.226], [5.564, 7.595, 16.857], [2.907, 7.644, 11.994], [7.384, 0.048, 18.483], [9.088, 2.79, 22.951], [2.094, 0.349, 22.901], [0.346, 1.641, 22.529], [0.35, 0.388, 20.945], [9.723, 1.271, 16.13], [9.102, 9.479, 21.431], [9.1, 0.351, 22.902], [0.346, 3.114, 21.142], [3.847, 6.89, 22.527], [9.099, 2.966, 15.352], [8.964, 9.212, 19.366], [5.597, 8.039, 22.954], [3.817, 0.115, 18.732], [5.593, 0.349, 22.887], [1.195, 10.159, 14.192], [7.355, 0.382, 20.944], [2.098, 4.227, 21.423], [2.086, 4.455, 19.288], [3.377, 2.98, 14.941], [9.096, 4.23, 19.337], [7.694, 7.338, 19.174], [8.722, 1.598, 19.035], [9.093, 4.225, 21.425], [7.333, 5.636, 20.945], [0.228, 5.029, 18.351], [7.288, 3.174, 18.843], [1.873, 4.719, 16.707], [5.59, 4.229, 21.427], [2.1, 2.792, 22.952], [6.031, 1.551, 18.436], [2.097, 8.042, 22.953], [2.592, 5.957, 14.478], [1.265, 1.293, 15.579], [7.874, 0.611, 16.626], [7.352, 8.36, 21.142], [5.599, 4.17, 19.423], [5.593, 5.597, 22.905], [5.572, 9.658, 19.364], [3.835, 0.38, 20.94], [0.322, 2.888, 17.63], [5.598, 9.471, 21.424], [5.59, 2.79, 22.952], [9.496, 6.827, 18.65], [3.848, 8.356, 21.134], [3.008, 9.649, 14.89], [3.842, 1.64, 22.521], [3.967, 5.088, 18.579], [3.844, 3.104, 21.126], [1.384, 6.789, 18.142], [7.347, 6.889, 22.529], [0.35, 8.36, 21.132], [0.352, 5.637, 20.94], [7.34, 3.11, 21.132], [0.281, 1.531, 19.123], [0.35, 6.893, 22.523], [2.099, 9.478, 21.425], [3.852, 5.633, 20.943], [2.334, 2.636, 16.844], [4.054, 5.062, 11.985], [9.713, 10.48, 14.624], [7.343, 1.643, 22.523], [9.102, 8.04, 22.954], [6.513, 0.724, 12.222], [3.832, 6.536, 17.101], [7.211, 3.826, 17.096], [10.096, 4.732, 13.765], [8.208, 7.775, 11.964], [3.703, 4.084, 13.426], [5.87, 2.581, 15.862], [7.866, 5.28, 14.926], [1.752, 6.657, 16.006], [2.333, 1.616, 18.754], [4.091, 3.56, 17.4], [4.413, 9.248, 17.054], [7.524, 9.851, 13.579], [0.053, 0.097, 17.81], [7.224, 8.558, 17.631]]}, "structure_after_r2SCAN": {"cell_angstrom": [10.5, 10.5, 28.0], "elements": "Si Si O O O Si O Si Si O O Si O O Si O O O O O O Si O O Si Si Si Si O O O Si O O O O Si O Si O O O O O Si O O O Si O O Si O Si O O Si O O O Si O Si O O O O O Si O Si O O O O Hf O Hf O Hf O O Hf O Hf Hf O O Hf O O O Hf O Hf O Hf O O O Hf O Hf O Hf Hf O Hf O O O O O O O O O O O O Hf O O O O Hf Hf O O Hf O O O Hf Hf Hf O Hf O O Hf O O O O O O U Nd O U O O O Nd O O", "tags": "0110110001000111101101101011110110011101111111001001001110100000110001002121111122221222211212122111112211122121112121212212121212222122211122111111111111111", "positions_angstrom": [[5.265, 9.789, 6.101], [7.525, 5.774, 9.107], [0.46, 8.183, 11.365], [4.364, 3.748, 6.506], [8.562, 5.198, 10.211], [1.37, 7.193, 12.244], [2.082, 4.79, 7.157], [4.171, 7.804, 8.115], [0.012, 1.104, 6.828], [1.074, 7.709, 13.776], [4.382, 6.175, 7.834], [0.307, 8.926, 5.837], [2.952, 1.602, 7.311], [1.81, 3.36, 12.649], [9.426, 8.672, 11.175], [6.101, 6.14, 18.271], [3.844, 0.736, 16.568], [5.263, 8.869, 7.479], [10.151, 3.448, 11.166], [9.201, 10.052, 11.884], [6.665, 4.502, 8.627], [6.588, 5.608, 14.205], [1.799, 2.934, 9.032], [0.81, 10.486, 5.94], [4.134, 8.241, 11.283], [8.231, 9.89, 6.074], [4.254, 9.986, 15.558], [6.82, 6.962, 11.601], [4.076, 1.778, 11.858], [1.805, 0.365, 12.501], [0.596, 0.721, 8.326], [9.363, 4.302, 15.004], [6.745, 5.702, 12.591], [3.448, 6.298, 5.465], [4.139, 8.991, 5.175], [0.898, 8.174, 16.295], [3.041, 0.552, 11.485], [8.286, 2.728, 9.258], [2.056, 1.378, 8.644], [5.855, 2.634, 13.375], [9.174, 8.356, 9.63], [6.382, 7.11, 14.864], [6.62, 6.755, 10.016], [10.072, 5.106, 16.251], [9.38, 3.856, 9.805], [3.975, 9.775, 11.637], [1.498, 8.148, 5.046], [10.365, 4.466, 8.633], [0.515, 4.238, 12.297], [6.758, 9.815, 5.415], [2.825, 8.132, 7.256], [6.622, 3.012, 9.262], [8.307, 6.558, 7.926], [2.994, 7.885, 5.649], [4.085, 8.029, 9.687], [2.679, 0.63, 9.908], [5.777, 1.818, 11.983], [8.932, 0.849, 6.465], [5.572, 7.923, 11.988], [9.318, 9.075, 5.147], [3.603, 5.219, 6.726], [0.397, 2.699, 6.718], [4.455, 2.186, 7.113], [5.073, 0.924, 6.276], [6.233, 2.833, 10.803], [0.978, 5.702, 11.787], [5.297, 2.321, 8.512], [10.45, 8.149, 7.255], [1.056, 3.74, 7.826], [5.336, 4.724, 14.706], [9.045, 8.014, 8.084], [8.076, 9.159, 7.507], [2.197, 5.25, 22.706], [5.591, -0.089, 14.816], [9.193, 5.25, 22.703], [0.473, 8.286, 18.268], [2.256, 9.108, 19.047], [5.624, 7.292, 16.7], [2.94, 7.4, 11.938], [7.459, -0.301, 18.28], [9.186, 2.441, 22.762], [2.192, -0.0, 22.712], [0.444, 1.292, 22.34], [0.448, 0.038, 20.757], [9.759, 1.014, 16.007], [9.199, 9.129, 21.243], [9.198, 0.001, 22.714], [0.443, 2.764, 20.954], [3.945, 6.54, 22.338], [9.259, 2.696, 15.128], [9.039, 8.886, 19.183], [5.694, 7.69, 22.766], [3.976, -0.149, 18.545], [5.69, -0.0, 22.699], [1.217, 9.883, 14.096], [7.453, 0.033, 20.756], [2.196, 3.878, 21.235], [2.187, 4.135, 19.09], [3.427, 2.667, 14.783], [9.172, 3.874, 19.154], [7.779, 7.009, 18.995], [8.789, 1.246, 18.837], [9.19, 3.875, 21.237], [7.431, 5.286, 20.756], [0.298, 4.715, 18.186], [7.365, 2.816, 18.646], [1.904, 4.412, 16.485], [5.688, 3.88, 21.239], [2.197, 2.442, 22.763], [6.028, 1.167, 18.297], [2.195, 7.692, 22.764], [2.697, 5.677, 14.323], [1.315, 0.974, 15.459], [7.884, 0.352, 16.44], [7.449, 8.01, 20.954], [5.69, 3.828, 19.232], [5.69, 5.248, 22.717], [5.668, 9.264, 19.185], [3.933, 0.031, 20.751], [0.387, 2.579, 17.469], [5.696, 9.122, 21.235], [5.687, 2.44, 22.763], [9.589, 6.502, 18.526], [3.946, 8.007, 20.946], [3.061, 9.341, 14.736], [3.94, 1.291, 22.332], [4.074, 4.792, 18.406], [3.942, 2.754, 20.938], [1.457, 6.473, 17.933], [7.444, 6.54, 22.34], [0.448, 8.01, 20.944], [0.449, 5.288, 20.751], [7.437, 2.76, 20.944], [0.368, 1.224, 18.965], [0.448, 6.544, 22.334], [2.196, 9.128, 21.237], [3.949, 5.284, 20.754], [2.389, 2.336, 16.674], [4.165, 4.822, 11.887], [9.745, 10.162, 14.566], [7.44, 1.294, 22.334], [9.2, 7.69, 22.766], [6.53, 0.447, 12.012], [3.884, 6.26, 16.929], [7.322, 3.402, 16.89], [10.242, 4.593, 13.675], [8.21, 7.755, 11.976], [3.775, 3.813, 13.293], [5.815, 2.263, 15.72], [7.949, 5.01, 14.774], [1.801, 6.367, 15.811], [2.404, 1.288, 18.564], [4.156, 3.278, 17.208], [4.533, 8.988, 16.873], [7.578, 9.701, 13.475], [0.111, -0.211, 17.663], [7.322, 8.221, 17.443]]}, "notes_on_the_results": {"known_limit": "Where our DFT code holds a lanthanide's 4f shell in the core, it uses pslibrary's PAW files with an added f projector. That projector was set by agreement with VASP, so a repeat in VASP isn't wholly independent. "}, "run_times": ["melt and quench of 2 cells with the learned potential PET-MAD, 64 runs (157 atoms): 1,991 to 5,179 s each on 4 vCPUs (AMD EPYC, Intel Xeon).", "r²SCAN relaxation in our DFT code, 126 runs (157 atoms): 367 to 2,082 s each on 16 vCPUs (AMD EPYC, Intel Xeon).", "HSE06 single point in our DFT code, 4 runs (157 atoms): 545 to 947 s each on 16 vCPUs (AMD EPYC)."]}